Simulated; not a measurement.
{"formula": "Sc4RhPd3", "space_group": "P4/mmm", "property": "electron–phonon coupling and superconductivity", "method": {"name": "Harmonic phonons and their coupling to the electrons by linear response in r²SCAN, without spin–orbit coupling, and then the isotropic Eliashberg equations, with an assumed μ* of 0.13, the conventional value (arXiv:cond-mat/9604124), which we take at the phonons' root mean square energy", "program": "dft", "known_error": "In our tests on 39 superconductors it gave 0.3 to 5.5 times the measured transition temperature, and typically 1.3 times, on 20 its λ was typically 1.5 times the value inferred from experiment, and a few metals that hardly superconduct, or don't, got transitions of up to 12 K."}, "notes": ["The mesh of phonons stands for a supercell 13 Å wide. The electrons' smearing of 0.4 eV, with which the phonons were calculated, can hide a weak charge-density wave. For the sums over the Fermi surface, the phonons and their coupling were interpolated onto a much denser mesh.", "A transition temperature of zero means that none was found down to 0.1 K."], "structure": {"cell": {"a": 3.255, "c": 13.243}, "sites": [["Sc", "2g", 0, 0, 0.1206], ["Sc", "2g", 0, 0, 0.3735], ["Rh", "1c", 0.5, 0.5, 0], ["Pd", "1d", 0.5, 0.5, 0.5], ["Pd", "2h", 0.5, 0.5, 0.2476]], "relaxed_in": "r²SCAN", "starting_structure": "a calculated one from the Alexandria database"}, "values": {"electron_phonon_coupling_lambda": 0.35, "lambda_by_the_element_that_moves": {"Sc": 0.11, "Rh": 0.04, "Pd": 0.2}, "three_lowest_branches_share_of_lambda_percent": 31, "most_strongly_coupled_share_of_the_zone_that_gives_half_of_lambda_percent": 39, "superconducting_temperature_K": 0.0, "superconducting_temperature_at_other_mu_star_K": {"0.10": 0.21, "0.16": 0}, "superconducting_temperature_anisotropic_K": 0.0, "sommerfeld_coefficient_with_phonon_enhancement_mJ_per_K2_per_mol_of_formula_units": 16, "states_of_both_spins_at_fermi_level_per_eV_per_atom": 0.61, "plasma_energy_eV": 5.9, "root_mean_square_fermi_speed_1e6_m_per_s": 0.62, "coupling_weighted_logarithmic_mean_phonon_energy_meV": 12, "coupling_weighted_root_mean_square_phonon_energy_meV": 16, "lambda_times_mean_square_phonon_energy_meV2": 87, "phonon_energy_below_which_half_of_lambda_lies_meV": 10, "highest_phonon_energy_meV": 36}, "ground_state": {"method": "r²SCAN", "program": "dft", "energy_above_hull_meV_per_atom": 4, "magnetic_order": "none"}, "notes_on_the_results": {"notes": ["With an eighth of the points on the mesh for the Fermi surface, λ comes out 2% lower. The density of states on the mesh for the Fermi surface is 7% above the converged one, so λ is probably about as much too high. The figure that is given for the states at the Fermi level is the converged one, and not the mesh's. There were 2 runs, in which the phonons' mesh, the k-points and the Fermi surface's mesh stood for supercells of the following widths. At 13, 39 and 104 Å, the Fermi surface wasn't well resolved, and λ was 0.35. The run at 13, 39 and 156 Å gave this result. The phonons' own mesh wasn't refined. At q = (0, 0, 0.5), q = (0.5, 0, 0.5) and q = (0.5, 0.5, 0.5) in the reciprocal axes of the cell that is given, where a distortion would double the primitive cell, the phonons are merely interpolated, so an instability there could be missed."]}, "run_times": {"this_property": ["r²SCAN single point, 2 runs (8 atoms): 8 s (64 k-points) and 19 s (676 k-points) on 4 vCPUs (Intel Xeon).", "r²SCAN relaxation (8 atoms, 256 k-points, 3 steps): 19 s on 4 vCPUs (Intel Xeon).", "r²SCAN DFPT electron–phonon coupling with its ground state, Boltzmann resistivity and Eliashberg equations, 2 runs (8 atoms, 432 k-points, 16-point q-mesh): 20 min (8,192-point fine k- and q-mesh) and 22 min (27,648-point fine k- and q-mesh) on 60 vCPUs (Intel Xeon).", "Together these used 42 vCPU-hours."]}}